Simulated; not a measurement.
{"formula": "LaPd4Al8", "space_group": "I4/mmm", "property": "relaxed structure and formation energy", "method": {"name": "r²SCAN", "program": "dft", "known_error": "On alloys and other crystals with few anions or none in our tests, it missed measured formation enthalpies by 0.05 eV per atom and volumes by 1.5% on average. Its competing phases and elements may have used any of our builds. Put on one zero, their energies agreed within 0.13 meV per atom in nine of ten, but about one magnetic run in fifty ended in another state."}, "notes": ["A learned potential took the relaxation's first steps, and DFT finished it. No distortion of lower symmetry was looked for, except any that an order of spins or orbitals brings, so the crystal may be unstable against one.", "The hull is built from a list of measured and predicted phases of these elements, in the same method. Most of those were relaxed by a learned potential and then loosely by DFT, which in a few left the potential's cell as it was.", "In our tests the cohesive energies of 22 transition metals missed by 0.4 eV per atom on average, and a compound carries its elements' errors in proportion.", "The states at the Fermi level are averaged over about 0.1 eV.", "A label such as Al1 counts that element's sites, in the structure's order.", "The formation energy is relative to double hcp La, fcc Pd (ferromagnetic in r²SCAN, unlike the real metal; the moments lower that metal by about 10 meV per Pd atom) and fcc Al.", "Our list of phases has no other structure of this formula, so none was compared."], "structure": {"cell": {"a": 8.914, "c": 5.4}, "sites": [["La", "2a", 0, 0, 0], ["Pd", "8f", 0.25, 0.25, 0.25], ["Al", "8i", 0.3504, 0, 0], ["Al", "8j", 0.2753, 0.5, 0]], "relaxed_in": "r²SCAN", "before_relaxation": {"source": "a calculated one from the Alexandria database", "space_group": "I4/mmm", "cell": {"a": 8.957, "c": 5.449}, "sites": [["La", "2a", 0, 0, 0], ["Pd", "8f", 0.25, 0.25, 0.25], ["Al", "8i", 0.35, 0, 0], ["Al", "8j", 0.2762, 0.5, 0]]}}, "values": {"formation_energy_eV_per_atom": -0.739, "energy_above_hull_meV_per_atom": 37, "cohesive_energy_eV_per_atom": 4.51, "band_gap_eV": 0.0, "states_at_fermi_level_per_eV_per_atom": 0.3, "unenhanced_sommerfeld_coefficient_mJ_per_K2_per_mol_of_atoms": 0.71, "density_g_per_cm3": 6.04, "volume_Å3_per_atom": 16.5, "magnetic_order": "none", "dimensions_of_bonding": 3, "is_polar": false, "nearest_neighbours_Å": {"Pd–Al": 2.62, "Al–Al": 2.67, "La–Al": 3.12}, "neighbours": {"La": "12 Al (4 at 3.12 and 8 at 3.36 Å) and 8 Pd at 3.43 Å", "Pd": "8 Al (4 at 2.62 and 4 at 2.75 Å), 2 Pd at 2.70 Å and 2 La at 3.43 Å [icosahedron]", "Al1": "9 Al (5 at 2.67 to 2.92 and 4 at 3.29 Å), 4 Pd at 2.75 Å and 1 La at 3.12 Å", "Al2": "4 Pd at 2.62 Å, 6 Al (2 at 2.79, 2 at 2.83 and 2 at 2.92 Å) and 2 La at 3.36 Å [distorted icosahedron]"}, "lowest_mixture_of_other_formulas": [{"formula": "La2Pd9Al16", "space_group": "Immm", "share_of_atoms": 0.472, "formation_energy_eV_per_atom": -0.808, "structure_is_by_analogy": true}, {"formula": "La4Pd9Al24", "space_group": "P-1", "share_of_atoms": 0.388, "formation_energy_eV_per_atom": -0.726, "structure_is_by_analogy": true}, {"formula": "Pd2Al3", "space_group": "P-3m1", "share_of_atoms": 0.14, "formation_energy_eV_per_atom": -0.804, "structure_is_from": "the Materials Project"}], "energy_above_that_mixture_meV_per_atom": 37}, "notes_on_the_results": {"notes": ["The relaxed crystal is itself among the listed phases, one from Alexandria.", "No lower state came from starting with parallel spins."]}, "run_times": {"relaxation_and_ground_state": ["The learned potential PET-MAD, first guess at the structure, which DFT may not use (13 atoms): 11 s on 4 vCPUs (AMD EPYC).", "r²SCAN single point, 5 runs (13 atoms): from 9 s (160 k-points, light settings) to 15 s (384 k-points) on 4 vCPUs (AMD EPYC), summing to 60 s.", "r²SCAN relaxation (13 atoms, 180 k-points, 5 steps): 9 s on 16 vCPUs (AMD EPYC).", "r²SCAN single point with band energies (13 atoms, 256 k-points, bands at 139 k-points): 10 s on 16 vCPUs (AMD EPYC).", "Together these used 9.8 vCPU-minutes."]}}